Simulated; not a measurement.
{"fragment": "SiF3I", "formula": "SiF3I", "face": "IrSi(011)", "about": "Part of a network of reactions for the thermal atomic layer deposition of IrSi on itself. The slab was cut from the crystal at rev-vdW-DF2's lattice (a = 5.556, b = 3.295, c = 6.265 Å), and is 7.4 Å thick, with its lowest 50% of atoms held and Si outermost. In rev-vdW-DF2 it had the lowest surface energy, by only 1 to 3%, of 38 endings of 9 low-index faces that aren't polar, each in its smallest cell, at chemical potentials midway between those of the film's equilibria with its two neighbouring solids. In rev-vdW-DF2's tests of this slab with Cl, CO and an adatom, a finer k-mesh than the energies' moved an energy of adsorption by up to 0.03 eV (1.6%), and more held layers by 0.07 eV (4.1%), where the percentages are of those energies' mean size.", "method": "Plane-wave PAW DFT. rev-vdW-DF2 made the structures and vibrations, from starts that learned potentials proposed, and r²SCAN+rVV10, optB88-vdW and RPBE are single points on those structures. optB88-vdW is close kin to rev-vdW-DF2, so their agreement shows little, and RPBE has no dispersion, so it binds large fragments too weakly. A star marks what is adsorbed. Each fragment is alone in its cell on a clean face, where a film that grows is crowded and rough. Energies are electronic, with no zero-point energy unless they say so. The slab is Ir48Si48, with its lowest 48 atoms held, in a cell of 1.57 nm² by 25 Å, with a dipole correction. Its k-mesh is 2×2 shifted for structures and 2×2 shifted for energies, which are extrapolated from a Gaussian smearing of 0.2 eV. Each energy had a search for lower electronic states. rev-vdW-DF2's also tested for a magnet, and the other methods have spin only where it found one. Free molecules and solids were relaxed in rev-vdW-DF2 too, in cells and meshes of their own, and each method has one cutoff for them and the slab. Atoms count as bonded within 1.22 times the sum of their covalent radii plus 0.1 Å, and hollows of different stacking aren't told apart. Wavenumbers are with the slab held still, so by the reduced mass the stretch of a bond to one of its atoms is too low, by up to about half where that atom is much the lighter.", "search": "The learned potential PET-MAD relaxed 112 starts, which were made by bringing the free molecule down onto the face, so a form that lies behind a barrier isn't among them. It then tried 96 changes to the lowest. Another learned potential relaxed 144 more starts. DFT relaxed 5 of the proposed structures.", "known_errors": ["Against 9 binding energies of H, O and small molecules on Ru, Rh and Ir, derived from measurements, the mean absolute error was 0.33 eV (29% of the mean size) in rev-vdW-DF2, 0.49 (43%) in r²SCAN+rVV10, 0.33 (29%) in optB88-vdW and 0.29 (25%) in RPBE. In rev-vdW-DF2, all of them were too strong. RPBE's error is mostly that of NH₃ and two alkanes, which it binds too weakly or not at all. In rev-vdW-DF2, 7 differences between them of over 0.2 eV (0.61 on average) were 25% off, and 100% had the right sign. So rev-vdW-DF2 missed our pass mark (0.2 eV and 25%, with differences under 50% off and 85% right in sign). Trends between faces are barely tested. No measured case had a halogen, a precursor or a large ligand, or was on Mo or a compound.", "A random 75 early fragments were searched again, about three times as hard and from another seed. In rev-vdW-DF2 that found a state over 0.1 eV lower (3% of a mean formation energy) in 6 of them, by at most 0.8 eV. The larger ones among them had had about 50 to 65 starts on PET-MAD, where later ones have 112."], "adsorption_energy_eV": {"reaction": "SiF3I(g) → SiF3I*", "rev-vdW-DF2": -0.42, "r²SCAN+rVV10": -0.51, "optB88-vdW": -0.51, "RPBE": 0.24, "range": "0.75 eV, 179% of their mean size (0.09 eV without RPBE)", "signs": "differ, but only by RPBE's"}, "formation_energy_eV": {"reaction": "3 HF(g) + SiH4(g) + HI(g) → SiF3I* + 4 H2(g)", "rev-vdW-DF2": -4.85, "r²SCAN+rVV10": -5.24, "optB88-vdW": -5.11, "RPBE": -3.74, "range": "1.50 eV, 32% of their mean size (0.39 eV without RPBE)", "signs": "agree"}, "desorption": {"about": "Whole, by detailed balance with an ideal gas, assuming that every collision sticks with no barrier, on 15 sites a nm². It may react sooner. The adsorbate's atoms vibrate harmonically on a rigid slab, with imaginary modes and those under 50 cm⁻¹ raised to that, which understates the entropy of what is loosely bound.", "°C": [200, 300, 400], "rev-vdW-DF2_zero_point_change_on_adsorbing_eV": 0.02, "free_energy_of_adsorption_at_10_Pa_eV": {"rev-vdW-DF2": [0.8, 1.04, 1.28], "r²SCAN+rVV10": [0.71, 0.95, 1.19], "optB88-vdW": [0.71, 0.95, 1.19]}, "log10_rate_constant_per_s": {"rev-vdW-DF2": [12.3, 12.9, 13.3], "r²SCAN+rVV10": [11.3, 12.1, 12.6], "optB88-vdW": [11.4, 12.1, 12.6], "range": [1.0, 0.8, 0.7]}, "unbound_at_this_structure_or_too_weakly_bound_for_a_rate_in": ["RPBE"]}, "in_rev-vdW-DF2": {"bonded": "no bond to the slab", "bonds_to_the_slab_Å": "none, and the nearest contact is 3.40 Å", "own_bonds_Å": {"F1–Si2": 1.58, "Si2–F3": 1.58, "Si2–F4": 1.58, "Si2–I5": 2.42}, "bader_charge_e": 0.0, "bader_charges_e": {"F1": -0.84, "Si2": 3.0, "F3": -0.85, "F4": -0.85, "I5": -0.46}, "work_function_eV": {"clean": 4.95, "with_it": 4.89}, "largest_move_of_a_slab_atom_Å": 0.05, "wavenumbers_cm-1": "13 16 23 29 31 38 163 168 223 301 307 441 801 938 944", "poses_and_their_eV_above_it_on_the_structures_mesh": [["no bond to the slab", 0.0], ["no bond to the slab", 0.02], ["no bond to the slab", 0.06]], "structure_Å": "F1 0.00 0.00 5.01; Si2 0.08 -0.20 3.45; F3 0.08 1.23 2.77; F4 1.45 -0.92 3.12; I5 -1.79 -1.51 2.65"}, "run_times": ["a search for a fragment's poses with the learned potential PET-MAD (101 atoms): 560 s on 16 vCPUs (Intel Xeon).", "relaxations with a learned potential, and not DFT (101 atoms): 17 s on one shared H100.", "rev-vdW-DF2 relaxation of a slab, 6 runs (96 to 101 atoms): 55 to 889 s each on 16 vCPUs (AMD EPYC, Intel Xeon).", "rev-vdW-DF2 single point on a slab, with a search for lower electronic states, 3 runs (96 to 101 atoms): 29 to 276 s each on 16 vCPUs (AMD EPYC).", "r²SCAN+rVV10 single point on a slab, with a search for lower electronic states, 2 runs (96 to 101 atoms): 116 to 363 s each on 16 vCPUs (AMD EPYC, Intel Xeon).", "optB88-vdW single point on a slab, with a search for lower electronic states, 2 runs (96 to 101 atoms): 31 to 59 s each on 16 vCPUs (AMD EPYC, Intel Xeon).", "RPBE single point on a slab, with a search for lower electronic states, 2 runs (96 to 101 atoms): 21 to 33 s each on 16 vCPUs (AMD EPYC).", "rev-vdW-DF2 force constants of an adsorbate by finite differences in the DFT code (101 atoms): 2,347 s on 16 vCPUs (Intel Xeon)."]}